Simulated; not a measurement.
{"formula": "(H3O)2SO4·6H2O", "space_group": "Cc", "property": "Bader charges", "method": {"name": "r²SCAN+rVV10, with Bader's analysis of the density", "program": "our DFT code", "known_error": "In our tests on over 100 crystals, our DFT code's and VASP's mean charges of an element differed by 0.01 e in the median, and by about 0.3 e at most, in perchlorates, where our DFT code's match a calculation with all the electrons."}, "notes": ["Sites are numbered by element in the order of the structure's list, and are given only where an element's atoms differ by 0.05 e or more.", "A Bader charge is not an oxidation state: in a salt it's usually smaller, and in an alloy it also counts how the atoms share the space.", "Our own script averages the atoms' charges, and gives any maximum of the density on a bond between two like atoms of a non-metal or metalloid to those atoms.", "The remaining notes are on the crystal's structure and ground state.", "In a crystal of molecules, the gap in r²SCAN+rVV10 was typically 35 to 45% narrower than by G₀W₀ in our tests."], "values": {"mean_charges_e": {"H": 0.65, "S": 4.07, "O": -1.31}, "charges_of_unlike_sites_e": {"O1": -1.27, "O2": -1.27, "O3": -1.42, "O4": -1.25, "O5": -1.26, "O6": -1.26, "O7": -1.42, "O8": -1.42, "O9": -1.42, "O10": -1.27, "O11": -1.25, "O12": -1.27}, "mean_basin_volumes_Å3": {"H": 1.6, "S": 3.6, "O": 18.4}}, "structure": {"cell": {"a": 10.336, "b": 10.328, "c": 11.463, "beta": 116.11}, "sites": [["H", "4a", 0, 0.009, 0], ["H", "4a", 0.0035, 0.2943, 0.2564], ["H", "4a", 0.0156, 0.3823, 0.8191], ["H", "4a", 0.0453, 0.4887, 0.5969], ["H", "4a", 0.0691, 0.3575, 0.537], ["H", "4a", 0.0769, 0.0151, 0.1976], ["H", "4a", 0.1564, 0.1571, 0.5667], ["H", "4a", 0.1604, 0.0612, 0.0574], ["H", "4a", 0.1735, 0.2599, 0.8886], ["H", "4a", 0.2063, 0.3903, 0.8382], ["H", "4a", 0.223, 0.2441, 0.4945], ["H", "4a", 0.2919, 0.2366, 0.0958], ["H", "4a", 0.348, 0.263, 0.7031], ["H", "4a", 0.3467, 0.1343, 0.0263], ["H", "4a", 0.3634, 0.1386, 0.3385], ["H", "4a", 0.456, 0.0081, 0.3986], ["H", "4a", 0.473, 0.4516, 0.2538], ["H", "4a", 0.5032, 0.3863, 0.7747], ["S", "4a", 0.2637, 0.3704, 0.2967], ["O", "4a", 0.0508, 0.0182, 0.2736], ["O", "4a", 0.0967, 0.0017, 0.5727], ["O", "4a", 0.1088, 0.394, 0.2139], ["O", "4a", 0.1313, 0.3235, 0.8167], ["O", "4a", 0.1955, 0.2441, 0.5663], ["O", "4a", 0.2587, 0.1721, 0.0256], ["O", "4a", 0.2797, 0.2497, 0.3725], ["O", "4a", 0.3259, 0.4819, 0.3848], ["O", "4a", 0.3419, 0.3536, 0.2155], ["O", "4a", 0.4217, 0.0699, 0.321], ["O", "4a", 0.446, 0.2703, 0.7763], ["O", "4a", 0.4993, 0.071, 0.0229]], "relaxed_in": "r²SCAN+rVV10", "starting_structure": "a calculated one from the Materials Project"}, "ground_state": {"method": "r²SCAN+rVV10", "program": "our DFT code", "energy_above_hull_meV_per_atom": 1, "magnetic_order": "none"}, "notes_on_the_results": {"notes": ["The basins leave out 8% of the cell, where the density is under 0.001 electrons per bohr³."]}, "run_times": {"this_property": ["Our DFT code, r²SCAN+rVV10 single point with Bader charges (62 atoms, 72 k-points): 43 s on 16 vCPUs (AMD EPYC)."]}}